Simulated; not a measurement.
{"formula": "Nb2Ir2GaBi", "space_group": "I-42d", "property": "elastic stiffness", "method": {"name": "r²SCAN, from the stresses under strains of about 1% with the atoms relaxed, at 0 K", "program": "dft", "known_error": "In our tests of r²SCAN on semiconductors and insulators without moments, the bulk modulus was typically 6% from the measured one (167 crystals), and the shear modulus 4%, mostly too high (57)."}, "notes": ["The constants are the independent ones, in Voigt's notation, with x along a and y in the plane of a and b.", "The first three moduli are a polycrystal's, as Hill's means of Reuss's and Voigt's bounds, and they give the sound speeds and the Debye temperature. The hydrostatic bulk modulus is a single crystal's, in the limit of zero pressure. The minimum conductivity is Cahill's estimate of what vibrations alone would carry in the same solid fully disordered, at high temperature, and isn't the crystal's.", "An elastically stable crystal can still have unstable vibrations.", "The values leave out spin–orbit coupling.", "The remaining notes are on the crystal's structure and ground state.", "In an intermetallic compound, boride, carbide or silicide of a transition metal, the gap in r²SCAN can be too wide as well as too narrow."], "values": {"bulk_modulus_GPa": 177, "shear_modulus_GPa": 68.6, "young_modulus_GPa": 182, "poisson_ratio": 0.33, "elastically_stable": true, "elastic_constants_GPa": {"C11": 258, "C12": 139, "C13": 136, "C33": 255, "C44": 74.3, "C66": 76.3}, "density_g_per_cm3": 12.0, "hydrostatic_bulk_modulus_GPa": 177, "bulk_modulus_bounds_GPa": [177, 177], "shear_modulus_bounds_GPa": [68.1, 69.0], "universal_anisotropy_index": 0.06, "bulk_over_shear_modulus": 2.58, "young_moduli_along_x_y_z_GPa": [162, 162, 162], "linear_compressibilities_along_x_y_z_per_TPa": [1.86, 1.86, 1.95], "longitudinal_sound_speed_km_per_s": 4.72, "transverse_sound_speed_km_per_s": 2.39, "mean_sound_speed_km_per_s": 2.68, "debye_temperature_K": 296, "minimum_lattice_thermal_conductivity_W_per_m_K": 0.73}, "structure": {"cell": {"a": 6.174, "c": 12.308}, "sites": [["Nb", "8c", 0, 0, 0.2432], ["Ir", "8d", 0.2352, 0.25, 0.125], ["Ga", "4a", 0, 0, 0], ["Bi", "4b", 0, 0, 0.5]], "relaxed_in": "r²SCAN", "starting_structure": "a calculated one from the Open Quantum Materials Database"}, "ground_state": {"method": "r²SCAN", "program": "dft", "energy_above_hull_meV_per_atom": 30, "magnetic_order": "none"}, "run_times": {"this_property": ["r²SCAN relaxation in a fixed cell for the elastic constants, 5 runs (12 atoms, 245 k-points): from 8 s (1 step) to 51 s (4 steps) on 16 vCPUs, summing to 2.7 min."]}}